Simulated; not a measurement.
{"step": "Ti(CH3)2Cp2* → Ti(CH3)Cp2* + CH3*", "covered_by": "I*, 10 in the cell, or 5.5 a nm²", "abbreviations": {"Cp": "cyclopentadienyl, C5H5"}, "face": "C54-TiSi₂(111)", "about": "Part of a network of reactions for the thermal atomic layer deposition of TiSi2 on itself. The slab was cut from the crystal at rev-vdW-DF2's lattice (a = 4.805, b = 8.267, c = 8.541 Å), and is 6.9 Å thick, with its lowest 42% of atoms held and Si outermost. In rev-vdW-DF2 it had the lowest surface energy of 26 endings of 9 low-index faces that aren't polar, each in its smallest cell, at chemical potentials midway between those of the film's equilibria with its two neighbouring solids. In rev-vdW-DF2's tests of this slab with Cl, CO and an adatom, a finer k-mesh than the energies' moved an energy of adsorption by up to 0.01 eV (1.1%), a wider cell (where the site was the same) by 0.006 eV (0.5%), and more held layers by 0.04 eV (3.5%), where the percentages are of those energies' mean size. The film is taken to be this form of the crystal, though it may grow in another, or be amorphous.", "method": "Plane-wave PAW DFT in our DFT code. rev-vdW-DF2 made the structures and vibrations, from starts that learned potentials proposed, and r²SCAN+rVV10, optB88-vdW and RPBE are single points on those structures. optB88-vdW is close kin to rev-vdW-DF2, so their agreement shows little. RPBE has no dispersion, so it binds large fragments too weakly, to the slab and to each other. A star marks what is adsorbed. Energies are electronic, with no zero-point energy unless they say so. PET-MAD ran with D3 dispersion. The slab is Ti32Si64, with its lowest 40 atoms held, in a cell of 1.82 nm² by 27.5 Å, with a dipole correction. Its k-mesh is 2×2 shifted for structures and 2×2 shifted for energies, which are extrapolated from a Gaussian smearing of 0.2 eV. Each energy had a search for lower electronic states. rev-vdW-DF2's also tested for a magnet, and the other methods have spin only where it found one. In a bond or a structure the slab's atoms are marked (s) and the layer's (l), and z is from the slab's highest atom under the layer alone. Atoms count as bonded within 1.22 times the sum of their covalent radii plus 0.1 Å, and hollows of different stacking aren't told apart. Wavenumbers are with the slab held still, so by the reduced mass the stretch of a bond to one of its atoms is too low, by up to about half where that atom is much the lighter. The layer is held still too, so the stretch of a heavy atom's bond to one of its light atoms can be several times too low. The layer's copies are spectators, and whatever the equation names is added to them. Every structure has that same count, which stay whole on the slab but are arranged anew, and its energy is taken against the layer alone, as its own search arranged it, which needn't be the lowest way. What is added can squeeze the spectators into the rest of a small cell, which can cost more than on a wide face at this coverage. Only a metal atom that is added, bare or in a complex, may bond to spectators, and not if one of its ligands is their like. Any other bond to one counts as another species, and so as another step. Whether such a layer would form, or last at a process's temperature, isn't tested here. Each reactant and product is at its lowest found, in a cell of its own with the whole layer. But Ti(CH3)2Cp2* was sought by landing the free molecule, so a lower form may lie behind a barrier. A path may pass through such a form, and the values still count from the given one.", "the_layer_alone_in_rev-vdW-DF2": {"copies_by_their_bonds": {"I to 1 Si and 1 Ti": 8, "I to 1 Si": 2}, "it_rebuilds_the_face": "It moves atoms of the slab by up to about 0.8 Å."}, "search": "The learned potential PET-MAD began 18 scans and 40 guesses with the bonds half made, tried tops in 112 further arrangements of the spectators, and refined the lowest. DFT tried 2 of its lowest paths, and a lower one may exist. Moves between sites, of the spectators too, are taken to be faster than the step.", "known_errors": ["Against 15 barriers of small molecules on Ru, Rh, Ir and NiAl, derived from measurements (three are those of functionals that match molecular beams, one of them RPBE), the mean absolute error was 0.41 eV (46% of the mean size) in rev-vdW-DF2, 0.50 (55%) in r²SCAN+rVV10, 0.35 (39%) in optB88-vdW and 0.16 (18%) in RPBE. On average rev-vdW-DF2 put the 7 from the gas 0.56 eV (77%) too low, the 5 splittings on the surface 0.29 eV (31%) too low and the 3 recombinations 0.28 eV (22%) too high. In rev-vdW-DF2, 29 differences between them of over 0.2 eV (0.87 on average) were 58% off, and 86% had the right sign. So rev-vdW-DF2 missed our pass mark (0.2 eV and 25%, with differences under 50% off and 85% right in sign). RPBE met it. Trends between faces are barely tested. No measured case had a halogen, a precursor or a large ligand, or was on Mo or a silicide.", "In all 26 whole reactions that were checked against tabulated enthalpies (of metal halides, carbonyls and RuO₄), all four methods put the way from the gaseous precursor to the film too far uphill, by a mean 1.6 to 1.9 eV a molecule (47% to 57% of the mean size). Their spread doesn't show this error, and how it's shared among the steps is unknown.", "That check is of clean faces. Among spectators only two values were checked, water's binding among O on Ru and CO's barrier to burning among O on Rh (with 0.44 of a layer, against the measured 0.5), and the mean absolute error was 0.18 eV (20% of the mean size) in rev-vdW-DF2, 0.33 (37%) in r²SCAN+rVV10, 0.18 (21%) in optB88-vdW and 0.27 (30%) in RPBE. These are too few for a pass.", "A lower arrangement may exist. A fragment that is no step's reactant has seldom had such a start.", "Of 161 random states and tops on covered faces, a search twice as long from another seed found one lower by over 0.1 eV for 29 (18%), by 1.12 eV at most, and only a higher one for 25. It found one for 1 of the 2 that had none.", "In 14 random cases with no spin in the narrower cells, VASP's r²SCAN+rVV10 gave the saddles' heights over their two ends within 0.008 eV of this program's on average (1.0% of their mean size), and 0.04 eV at worst."], "top_above_the_reactants_eV": {"covered": {"rev-vdW-DF2": 0.16, "r²SCAN+rVV10": 0.05, "optB88-vdW": 0.19, "RPBE": 0.65, "range": "0.60 eV, 229% of their mean size (0.14 eV without RPBE)"}, "clean": {"rev-vdW-DF2": 0.13, "r²SCAN+rVV10": 0.08, "optB88-vdW": 0.19, "RPBE": 0.13}}, "top_above_the_free_molecule_eV": {"covered": {"rev-vdW-DF2": -0.41, "r²SCAN+rVV10": -0.59, "optB88-vdW": -0.58, "RPBE": 1.08, "range": "1.67 eV, 251% of their mean size (0.18 eV without RPBE)", "signs": "differ, but only by RPBE's"}, "clean": {"rev-vdW-DF2": -0.54, "r²SCAN+rVV10": -0.63, "optB88-vdW": -0.62, "RPBE": 0.5}}, "rates": {"about": "By transition-state theory, at kT/h over the highest in free energy of the top and the two sides, with no tunnelling, diffusion or count of equivalent paths. Where two fragments meet, a constant is per site, and is to be multiplied by both coverages. The adsorbate's atoms vibrate harmonically on a rigid slab, with imaginary modes and those under 50 cm⁻¹ raised to that, which understates the entropy of what is loosely bound. They leave out the layer's own vibrations and the entropy of its arrangements. The products apart have no energy here, so no rise to them is counted.", "°C": [200, 300, 400], "forward": {"rev-vdW-DF2_zero_point_change_to_the_top_eV": 0.01, "rev-vdW-DF2_prefactor_over_the_top_at_300_°C_per_s": "4.5e+11", "log10_rate_constant_per_s": {"rev-vdW-DF2": [9.9, 10.2, 10.4], "r²SCAN+rVV10": [11.1, 11.2, 11.2], "optB88-vdW": [9.5, 9.9, 10.2], "RPBE": [4.6, 5.8, 6.7], "range": [6.5, 5.4, 4.5], "range_without_RPBE": [1.6, 1.3, 1.0]}}, "from_the_gas": {"about": "Of an ideal gas that is trapped at every collision, and then either leaves or takes this step, on 15 sites a nm². It assumes a free way to where the path begins, which may be a ready hole in the layer, so the real chance may be orders of magnitude lower.", "collisions_per_site_and_s_at_10_Pa": [5600.0, 5100.0, 4700.0], "log10_chance_per_collision_if_the_way_in_is_free": {"rev-vdW-DF2": [-2.0, -2.6, -2.9], "r²SCAN+rVV10": [-0.4, -1.1, -1.6], "optB88-vdW": [-0.4, -1.1, -1.7], "RPBE": [-17.9, -15.7, -14.1], "range": [17.5, 14.6, 12.5], "range_without_RPBE": [1.6, 1.5, 1.3]}}}, "in_rev-vdW-DF2": {"apart": {"Ti(CH3)2Cp2*": "it lies clear of the slab"}, "along_the_path": {"before": {"eV_against_the_top_on_the_structures_mesh": -0.29, "parting_Ti1–C2_Å": 2.89, "bonded": "C to 1 Si"}, "top": {"eV_against_the_top_on_the_structures_mesh": 0.0, "parting_Ti1–C2_Å": 2.34, "bonded": "no bond to the slab"}}, "at_the_top": {"bonds_to_the_slab_Å": "none, and the nearest contact is 2.49 Å", "own_bonds_Å": {"Ti1–C2": 2.34, "Ti1–C6": 2.16, "Ti1–C10": 2.4, "Ti1–C12": 2.4, "C10–C12": 1.42, "Ti1–C14": 2.39, "C12–C14": 1.41, "Ti1–C16": 2.38, "C14–C16": 1.42, "Ti1–C18": 2.4, "C10–C18": 1.41, "C16–C18": 1.42, "Ti1–C20": 2.38, "Ti1–C22": 2.36, "C20–C22": 1.42, "Ti1–C24": 2.38, "C22–C24": 1.41, "Ti1–C26": 2.4, "C24–C26": 1.42, "Ti1–C28": 2.4, "C20–C28": 1.42, "C26–C28": 1.42}, "bader_charge_e": 0.15, "bader_charges_e": {"Ti1": 1.69, "C2": -0.49, "C6": -0.38, "C10": -0.13, "C12": -0.14, "C14": -0.13, "C16": -0.14, "C18": -0.1, "C20": -0.14, "C22": -0.14, "C24": -0.13, "C26": -0.12, "C28": -0.11}, "work_function_eV": {"the_layer_alone": 5.04, "with_it": 4.22}, "wavenumbers_cm-1": "112i 39 50 54 78 90 96 108 120 197 215 222 228 235 255 261 280 286 294 326 340 421 472 514 589 593 598 602 615 694 756 796 804 809 814 817 822 830 832 834 835 839 898 904 908 917 1008 1011 1019 1025 1054 1061 1063 1065 1123 1136 1137 1252 1253 1318 1333 1368 1369 1372 1374 1393 1397 1431 1432 1436 1438 2919 2937 2996 3011 3097 3124 3125 3132 3136 3139 3145 3149 3157 3159 3164 3168", "to_the_nearest_spectators_Å": ["H11–I(l) 2.90", "H27–I(l) 2.97", "H5–I(l) 3.03"], "structure_Å": "Ti1 0.00 0.00 4.67; C2 0.01 -0.24 2.34; H3 -1.06 -0.12 2.18; H4 0.68 0.59 2.08; H5 0.42 -1.26 2.36; C6 -1.35 -1.67 4.90; H7 -0.86 -2.58 4.50; H8 -1.64 -1.88 5.94; H9 -2.26 -1.47 4.32; C10 1.82 -1.56 4.64; H11 1.82 -2.36 3.91; C12 2.37 -0.26 4.47; H13 2.87 0.12 3.58; C14 2.13 0.48 5.65; H15 2.43 1.50 5.83; C16 1.42 -0.36 6.55; H17 1.09 -0.10 7.55; C18 1.25 -1.62 5.93; H19 0.75 -2.48 6.36; C20 -0.67 1.74 6.15; H21 -0.25 1.82 7.15; C22 -0.14 2.34 4.97; H23 0.75 2.96 4.90; C24 -1.00 2.01 3.90; H25 -0.86 2.32 2.86; C26 -2.05 1.21 4.40; H27 -2.85 0.76 3.81; C28 -1.85 1.04 5.79; H29 -2.48 0.46 6.46; I(l) 3.13 -1.80 1.38; I(l) -4.58 -1.17 2.36; I(l) -1.48 -3.41 1.40"}}, "notes": ["In RPBE the reactant lies above the free molecule at this structure, so barriers and rates from that state mean little there."], "doubts": ["The barrier to getting through the layer from the gas has no estimate here, and may be what limits this step."], "notes_on_the_results": {"doubts": ["Ti(CH3)2Cp2*, with the layer, moves an atom of the slab by about 0.86 Å, so it doesn't simply lie on the face as that was cut."]}, "run_times": ["a search for a fragment's layers with the learned potential PET-MAD (116 atoms): 2,469 s on 16 vCPUs (AMD EPYC).", "anneals by molecular dynamics, and relaxations with a learned potential, and not DFT (106 atoms): 65 s on one shared H100.", "relaxations with a learned potential, and not DFT (106 atoms): 1 s on one shared H100.", "rev-vdW-DF2 relaxation of a slab in our DFT code, 5 runs (106 atoms): 102 to 226 s each on 16 vCPUs (AMD EPYC).", "rev-vdW-DF2 single point on a slab in our DFT code, with a search for lower electronic states, 4 runs (106 to 135 atoms): 34 to 493 s each on 16 vCPUs (AMD EPYC, Intel Xeon).", "a search for a fragment's poses with the learned potential PET-MAD (125 atoms): 930 s on 16 vCPUs (AMD EPYC).", "a search for a step's saddles with the learned potential PET-MAD, 2 runs (125 to 135 atoms): 2,451 to 2,638 s each on 16 vCPUs (AMD EPYC).", "a search for a fragment's poses among spectators with the learned potential PET-MAD (135 atoms): 1,396 s on 16 vCPUs (AMD EPYC).", "rev-vdW-DF2 search for a saddle and its ends in our DFT code, with the learned potential PET-MAD choosing the steps (135 atoms): 2,630 s on 16 vCPUs (AMD EPYC).", "r²SCAN+rVV10 single point on a slab in our DFT code, with a search for lower electronic states, 2 runs (106 to 135 atoms): 117 to 689 s each on 16 vCPUs (AMD EPYC, Intel Xeon).", "optB88-vdW single point on a slab in our DFT code, with a search for lower electronic states, 2 runs (106 to 135 atoms): 46 to 75 s each on 16 vCPUs (AMD EPYC).", "RPBE single point on a slab in our DFT code, with a search for lower electronic states, 2 runs (106 to 135 atoms): 28 to 35 s each on 16 vCPUs (AMD EPYC).", "rev-vdW-DF2 force constants of an adsorbate by finite differences in our DFT code, 5 runs (135 atoms): 930 to 1,472 s each on 16 vCPUs (AMD EPYC, Intel Xeon)."]}